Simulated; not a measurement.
{"formula": "SrTeO3", "space_group": "C2", "property": "relaxed structure and formation energy", "method": {"name": "r²SCAN", "program": "dft", "known_error": "On oxides and halides in our tests, it missed measured formation enthalpies by 0.07 eV per atom and volumes by 1% on average. Its competing phases and elements may have used any of our builds. Put on one zero, their energies agreed within 0.13 meV per atom in nine of ten, but about one magnetic run in fifty ended in another state."}, "notes": ["A learned potential took the relaxation's first steps, and DFT finished it. No distortion of lower symmetry was looked for, except any that an order of spins or orbitals brings, so the crystal may be unstable against one.", "The values with spin–orbit coupling rest on a further run, with no atom moved. All the others leave it out.", "The hull is built from a list of measured and predicted phases of these elements, in the same method. Most of those were relaxed by a learned potential and then loosely by DFT, which in a few left the potential's cell as it was.", "A label such as Sr1 counts that element's sites, in the structure's order.", "The formation energy is relative to fcc Sr (ferromagnetic in r²SCAN, unlike the real metal; the moments lower that metal by about 8 meV per Sr atom), trigonal Te and O₂ molecules.", "The gap in r²SCAN is typically 20 to 30% too narrow, by our tests."], "values": {"formation_energy_eV_per_atom": -2.104, "energy_above_hull_meV_per_atom": 0, "cohesive_energy_eV_per_atom": 4.62, "band_gap_eV": 3.87, "gap_is_direct": true, "least_direct_gap_eV": 3.87, "density_g_per_cm3": 4.84, "volume_Å3_per_atom": 18.05, "magnetic_order": "none", "formation_energy_with_spin_orbit_eV_per_atom": -2.094, "band_gap_with_spin_orbit_eV": 3.86, "least_direct_gap_with_spin_orbit_eV": 3.86, "dimensions_of_bonding": 3, "is_polar": true, "nearest_neighbours_Å": {"Te–O": 1.84, "Sr–O": 2.43}, "neighbours": {"Sr1": "6 O (2 at 2.47, 2 at 2.50 and 2 at 2.54 Å) [distorted SrO₆ trigonal prism]", "Sr2, Sr3 and Sr5": "8 O at 2.43 to 2.87 Å [more O from 3.43 Å]", "Sr4": "7 O at 2.44 to 2.97 Å and 2 Te at 3.58 Å [2 more Te at 3.94 to 3.97 Å]", "Sr6": "9 O at 2.54 to 3.18 Å [1 more O at 3.32 Å]", "Sr7": "7 O at 2.45 to 2.83 Å", "Te1, Te2, Te4, Te5 and Te6": "3 O at 1.84 to 1.89 Å [TeO₃ trigonal pyramid]", "Te3": "3 O (1 at 1.86 and 2 at 1.87 Å) and 6 Sr at 3.57 to 3.73 Å", "O1": "1 Te at 1.84 Å and 1 Sr at 2.47 Å", "O2, O4, O5, O7 and O8": "1 Te at 1.84 to 1.89 Å and 2 Sr at 2.43 to 2.72 Å", "O3, O6, O10, O14, O15, O16 and O18": "1 Te at 1.87 to 1.89 Å and 3 Sr at 2.44 to 2.97 Å", "O9, O11 and O12": "1 Te at 1.86 to 1.87 Å and 3 Sr (2 at 2.47 to 2.80 and 1 at 2.96 to 3.18 Å)", "O13": "1 Te at 1.87 Å and 3 Sr (1 at 2.53, 1 at 2.54 and 1 at 2.57 Å)", "O17": "1 Te at 1.88 Å and 2 Sr at 2.45 and 2.83 Å"}, "shortest_distances_of_other_pairs_Å": {"Sr–Te": 3.46, "Sr–Sr": 3.81}, "lowest_mixture_of_other_formulas": [{"formula": "Sr3Te4O11", "space_group": "P-1", "share_of_atoms": 0.72, "formation_energy_eV_per_atom": -1.963, "structure_is_from": "the Materials Project"}, {"formula": "Sr3TeO6", "space_group": "P-1", "share_of_atoms": 0.267, "formation_energy_eV_per_atom": -2.558, "structure_is_from": "the Materials Project"}, {"formula": "Te", "share_of_atoms": 0.013}], "energy_above_that_mixture_meV_per_atom": -8}, "measured": ["Measured at 295 K: a = 28.151 Å, b = 5.897 Å, c = 15.261 Å and β = 122.09° (Zavodnik et al., Acta Crystallographica E, 2007; COD 2212468). The relaxed volume is 0.9% larger. In the measured cell, the relaxed fractional coordinates put every atom within 0.08 Å of its measured place.", "Measured on SrTeO3 (phase not stated): density 4.82 g/cm³.", "Measured: volume 17.89 Å³/atom (295 K, diffraction)."], "structure": {"cell": {"a": 28.215, "b": 5.914, "c": 15.323, "beta": 122.08}, "sites": [["Sr", "2a", 0, 0, 0], ["Sr", "2b", 0, 0.4919, 0.5], ["Sr", "4c", 0.1225, 0.0124, 0.6065], ["Sr", "4c", 0.1228, 0.5389, 0.4174], ["Sr", "4c", 0.1271, 0.5298, 0.1571], ["Sr", "4c", 0.2443, 0.0556, 0.2805], ["Sr", "4c", 0.2471, 0.5631, 0.1111], ["Te", "4c", 0.0069, 0.0303, 0.3493], ["Te", "4c", 0.0212, 0.5263, 0.8523], ["Te", "4c", 0.1132, 0.0389, 0.2773], ["Te", "4c", 0.1471, 0.5556, 0.781], ["Te", "4c", 0.1495, 0.0143, 0.0018], ["Te", "4c", 0.2372, 0.0475, 0.5814], ["O", "4c", 0.0189, 0.2297, 0.8868], ["O", "4c", 0.0437, 0.1339, 0.6178], ["O", "4c", 0.0468, 0.7902, 0.4393], ["O", "4c", 0.0505, 0.6689, 0.9791], ["O", "4c", 0.0549, 0.6074, 0.2143], ["O", "4c", 0.0608, 0.2531, 0.427], ["O", "4c", 0.0859, 0.6351, 0.6547], ["O", "4c", 0.0965, 0.0949, 0.1446], ["O", "4c", 0.1621, 0.2843, 0.3377], ["O", "4c", 0.1679, 0.8157, 0.3155], ["O", "4c", 0.1705, 0.2938, 0.0679], ["O", "4c", 0.176, 0.3026, 0.7522], ["O", "4c", 0.1794, 0.8306, 0.1185], ["O", "4c", 0.1831, 0.8185, 0.5459], ["O", "4c", 0.1925, 0.2946, 0.5705], ["O", "4c", 0.1939, 0.7618, 0.7707], ["O", "4c", 0.2094, 0.953, 0.985], ["O", "4c", 0.233, 0.497, 0.2783]], "relaxed_in": "r²SCAN", "before_relaxation": {"source": "a measured one from the Crystallography Open Database", "space_group": "C2", "cell": {"a": 28.151, "b": 5.897, "c": 15.261, "beta": 122.09}, "sites": [["Sr", "2a", 0, 0, 0], ["Sr", "2b", 0, 0.4905, 0.5], ["Sr", "4c", 0.1227, 0.0138, 0.6063], ["Sr", "4c", 0.1228, 0.5401, 0.4185], ["Sr", "4c", 0.1263, 0.5331, 0.1559], ["Sr", "4c", 0.243, 0.0554, 0.2786], ["Sr", "4c", 0.2468, 0.5589, 0.1105], ["Te", "4c", 0.0066, 0.0271, 0.3474], ["Te", "4c", 0.0209, 0.5223, 0.8518], ["Te", "4c", 0.1135, 0.0355, 0.2786], ["Te", "4c", 0.1466, 0.5497, 0.7792], ["Te", "4c", 0.1492, 0.0137, 0.0007], ["Te", "4c", 0.2372, 0.0465, 0.5812], ["O", "4c", 0.0194, 0.2269, 0.8868], ["O", "4c", 0.0447, 0.1275, 0.6211], ["O", "4c", 0.0462, 0.7852, 0.4376], ["O", "4c", 0.0503, 0.6649, 0.9779], ["O", "4c", 0.0555, 0.6004, 0.2158], ["O", "4c", 0.0596, 0.2501, 0.4253], ["O", "4c", 0.0878, 0.6239, 0.6541], ["O", "4c", 0.0968, 0.0821, 0.146], ["O", "4c", 0.162, 0.2813, 0.3371], ["O", "4c", 0.1682, 0.8116, 0.3169], ["O", "4c", 0.1698, 0.2866, 0.0694], ["O", "4c", 0.1765, 0.2931, 0.7533], ["O", "4c", 0.1789, 0.823, 0.1156], ["O", "4c", 0.1832, 0.8187, 0.5452], ["O", "4c", 0.1931, 0.2923, 0.5705], ["O", "4c", 0.1938, 0.7558, 0.7707], ["O", "4c", 0.2086, 0.9512, 0.9835], ["O", "4c", 0.2331, 0.4958, 0.2788]]}}, "notes_on_the_results": {"notes": ["Through its 6 to 9 O, each Sr shares faces with 0 to 3 Sr, edges with 0 to 7 Sr and 0 to 4 Te, and corners with 0 to 4 Sr and 1 to 7 Te. Through their 3 O, Te1 and Te3 to Te5 each share edges with 2 Sr, and corners with 4 Sr. Through its 3 O, Te2 shares corners with 5 Sr. Through its 3 O, Te6 shares edges with 2 Sr, and corners with 5 Sr.", "Another structure of this formula, one from the Materials Project in space group P2_1/c, lies 3 meV per atom below the crystal, which counts as a tie, and its volume is about 5% smaller.", "The relaxed crystal is itself among the listed phases, one from the Materials Project, and the Materials Project or the COD lists a sample in its space group.", "No moments survive from a start with parallel spins.", "The band gap is direct, at the zone-boundary point k = (0.5, 0.5, −0.5). The conduction bands are as low at a point near k = (0.94, 0.48, −0.5), to within 0.01 eV. Here k is in the reciprocal axes of the conventional cell."]}, "run_times": {"relaxation_and_ground_state": ["The learned potential PET-MAD, first guess at the structure, which DFT may not use (60 atoms): 28 s on 4 vCPUs (AMD EPYC).", "r²SCAN single point, 3 runs (60 atoms): from 28 s (12 k-points) to 44 s (40 k-points) on 16 vCPUs (AMD EPYC), summing to 1.7 min.", "r²SCAN relaxation (60 atoms, 12 k-points, 7 steps): 33 s on 16 vCPUs (AMD EPYC).", "r²SCAN single point with band energies, 3 runs (60 atoms, 12 k-points): from 51 s (bands at 30 k-points) to 85 s (bands at 37 k-points) on 16 vCPUs (AMD EPYC), summing to 3.2 min.", "r²SCAN+SOC single point with band energies (60 atoms, 12 k-points, bands at 10 k-points): 3.1 min on 16 vCPUs (AMD EPYC).", "Together these used 2.3 vCPU-hours."]}}